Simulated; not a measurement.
{"formula": "K2TeClF5", "space_group": "P2_1/c", "property": "band gap", "method": {"name": "HSE06, without phonons or spin–orbit coupling, but for the values that name the coupling", "program": "dft"}, "notes": ["HSE06's band edges were sought on its k-mesh, at points where the ground state's bands lie at or near their edges, and where its own levels pointed to a narrower gap. So a place that symmetry doesn't fix is usually taken from those bands, and is only rough.", "The change that spin–orbit coupling makes to the gap is from HSE06 made self-consistent with it.", "HSE06's band edges weren't searched for again with the coupling, so its gap with that may really be narrower.", "Coordinates of k are in the reciprocal axes of the conventional cell."], "caution": "The crystal's structure or ground state is in some doubt; see the notes after the results.", "structure": {"cell": {"a": 4.549, "b": 10.495, "c": 15.427, "beta": 106.06}, "sites": [["K", "4e", 0.1477, 0.0772, 0.3943], ["K", "4e", 0.1791, 0.6564, 0.4217], ["Te", "4e", 0.3287, 0.6315, 0.6809], ["Cl", "4e", 0.3339, 0.1302, 0.5983], ["F", "4e", 0.071, 0.139, 0.9015], ["F", "4e", 0.1196, 0.0057, 0.2278], ["F", "4e", 0.1292, 0.7427, 0.2407], ["F", "4e", 0.3575, 0.504, 0.5863], ["F", "4e", 0.3675, 0.7256, 0.0978]], "relaxed_in": "r²SCAN", "starting_structure": "a measured one from the Crystallography Open Database"}, "values": {"band_gap_eV": 6.08, "gap_type": "direct", "valence_top_at": "near k = (0, 0.22, 0)", "conduction_bottom_at": "near k = (0, 0.22, 0)", "least_direct_gap_eV": 6.08, "band_gap_with_spin_orbit_eV": 5.93, "least_direct_gap_with_spin_orbit_eV": 5.93}, "ground_state": {"method": "r²SCAN", "program": "dft", "energy_above_hull_meV_per_atom": 0, "band_gap_eV": 5.25, "band_gap_with_spin_orbit_eV": 5.09, "magnetic_order": "none"}, "notes_on_the_results": {"notes": ["The valence bands are as high at Γ, to within 0.01 eV.", "The remaining notes are on the crystal's structure and ground state.", "The ground state's band edges weren't searched for again with spin–orbit coupling, so its gap with that may be too wide."], "on_the_method": {"known_error": "In our tests on 19 crystals other than halides to which it gave over 6 eV, HSE06 missed the measured gap, mostly an edge of absorption, by 0.65 eV on average, and was usually too narrow."}}, "run_times": {"this_property": ["HSE06 single point with band energies (36 atoms, 8 k-points, bands at 6 k-points): 30 s on 32 vCPUs (AMD EPYC).", "HSE06 single point with band energies (36 atoms, 6 k-points, bands at 1 k-point): 23 s on 16 vCPUs (AMD EPYC).", "HSE06+SOC single point with band energies (36 atoms, 6 k-points, bands at 1 k-point): 86 s on 32 vCPUs (AMD EPYC).", "Together these used 68 vCPU-minutes."]}}